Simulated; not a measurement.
{"material": "amorphous SiO₂/largely crystalline HfO₂ with an oxide layer of 50% Li and 50% Ta", "family": "dipole layers between amorphous silica and largely crystalline hafnia", "design": {"dopant": "Li", "codopant": "Ta", "share": 50}, "added_cations_1e14_per_cm2": {"Li": 3.63, "Ta": 3.63}, "method": "Learned potentials made this structure. NEP89 quenched the two films, and PET-MAD relaxed them, and then, with every mass set to 25 u, melted the middle of the stack at 5000 K, held it at 3200 K for 4.5 ps, cooled it to 1400 K in 9 ps and then to 100 K, and relaxed it. r²SCAN at 500 eV (PAW, Γ point, dipole correction) then relaxed it for up to 12 steps, towards 0.12 eV/Å. Atoms tagged 0 stayed where the potentials put them, and those tagged 2 moved as one body. The undoped stacks' and crystalline oxides' values were calculated beforehand in the DFT code, with the same PAW files. A threshold shift is the vacuum step of a blank, which is the same stack with a layer of HfO₂, less this stack's.", "check_against_measurements": "This method missed its check: for six elements, differences between mean shifts were 0.32 V off, where 0.25 was allowed and predicting no change gives 0.44. That supports a large change's direction, and not its size. The other quantities are unchecked. No measured shift was compared for Li.", "limits": "There is no silicon channel, gate metal or fixed charge, and the layer was put at the interface by hand. The potentials have no explicit long-range electrostatics. PET-MAD's energies favour large dipoles more than r²SCAN's do, so it probably exaggerates differences between layers. The slab's free faces can set its gap. The melt's height is fixed by an assumed volume for each oxide, which the added thickness mostly repeats.", "note": "This is one small glass. Its step scatters from glass to glass by 0.6 to 1.2 V, depending on the layer, so only the mean of many is a prediction. A state's shares are as the DFT code divides it among the atoms, and another division would give other shares.", "zero_of_the_shifts": "The blank only adds HfO₂ to HfO₂, which should shift nothing, yet its vacuum step lies 0.26 ± 0.05 V from that of the stack with no layer, for an unknown cause. So the zero of these shifts is unsure by about that much, and those from the blank were mostly more negative than the measured ones.", "threshold_shift_of_all_cells_V": {"mean": -0.584, "standard_error": 0.069, "cells": 128, "mean_from_the_stack_with_no_layer": -0.319}, "r2SCAN": {"vacuum_step_hafnia_less_silica_eV": -0.95, "slab_gap_eV": 3.374, "highest_filled_state_shares": {"O": 0.93, "Si": 0.05, "Hf": 0.0, "Ta": 0.0, "Li": 0.02}, "lowest_empty_state_shares": {"O": 0.37, "Si": 0.01, "Hf": 0.07, "Ta": 0.55, "Li": 0.0}, "threshold_shift_V": -0.438, "largest_force_left_eV_per_angstrom": 0.098, "dopants": {"Li": {"effective_coordination_number": 2.49, "oxygen_bond_angstrom": 1.906, "share_of_its_oxygens_on_Si": 0.5, "share_of_its_oxygens_on_Hf": 0.5}, "Ta": {"effective_coordination_number": 5.16, "oxygen_bond_angstrom": 1.942, "share_of_its_oxygens_on_Si": 0.22, "share_of_its_oxygens_on_Hf": 0.61}}, "Si_O_Si_bridges": 43, "oxygens_on_one_Si": 10, "O_O_bonds": 0}, "structure_from_the_learned_potentials": {"cell_angstrom": [10.5, 10.5, 28.0], "elements": "O O O Si O O Si Si O O O O O O Si O O Si Si O O O Si O O Si Si Si Si O O O Si Si O O O O O O O O O Si O Si O O O O O O Si Si Si O Si O Si O Si O O Si O Si Si O O O O O O O Hf O O O Hf O O O Hf O O O O Hf Hf Hf O Hf Hf Hf O Hf Hf O Hf O Hf Hf O O O Hf Hf O O O O O Hf O O O Hf O O O Hf Hf O Hf O Hf Hf O O O O O O O O O Hf O O O O O O O O O Ta O Li Ta Ta O O O O Li O O O Li O Li O Ta", "tags": "00101011101100111000011000001111010101111000110011001100011111110000110021212221121112122211212111211121221221111212221222212111111222112222121211111111111111111111", "positions_angstrom": [[1.993, 1.491, 8.6], [4.124, 2.274, 7.203], [1.379, 5.931, 11.934], [9.264, 4.665, 5.679], [1.008, 5.642, 9.229], [5.684, 2.677, 5.172], [4.677, 9.61, 9.2], [4.075, 3.324, 11.061], [8.7, 0.584, 10.424], [8.797, 4.752, 7.233], [6.132, 6.589, 10.826], [0.783, 8.212, 9.864], [2.145, 7.383, 7.663], [10.11, 0.345, 8.356], [6.53, 5.074, 10.507], [0.679, 6.219, 14.398], [3.473, 3.373, 9.522], [0.971, 0.713, 7.593], [4.201, 2.12, 5.597], [4.209, 0.537, 5.235], [8.827, 8.846, 5.688], [4.452, 1.792, 11.478], [8.744, 10.235, 9.033], [0.707, 1.694, 6.31], [6.186, 9.282, 5.668], [2.077, 8.446, 6.43], [9.853, 7.606, 5.998], [4.667, 9.713, 6.056], [4.645, 0.24, 11.271], [4.078, 7.72, 11.918], [7.917, 4.806, 11.252], [6.725, 4.755, 8.897], [0.854, 7.152, 8.628], [8.862, 3.551, 10.955], [7.365, 2.613, 7.302], [5.514, 4.006, 11.13], [4.688, 10.034, 7.645], [3.49, 10.147, 10.234], [0.534, 8.427, 15.462], [8.788, 8.752, 9.731], [4.662, 10.07, 12.79], [10.065, 7.369, 7.625], [2.804, 2.816, 5.024], [7.881, 3.848, 8.22], [5.831, 10.301, 10.182], [10.072, 1.955, 14.274], [1.689, 9.894, 7.035], [1.978, 3.761, 7.301], [10.427, 3.986, 11.13], [3.689, 5.791, 10.152], [3.549, 8.567, 5.755], [7.71, 10.076, 7.692], [4.405, 8.511, 13.256], [0.411, 5.489, 10.768], [2.926, 2.761, 8.17], [8.186, 3.61, 5.006], [1.425, 3.113, 5.916], [4.689, 8.018, 9.253], [8.529, 0.849, 12.058], [9.913, 0.862, 13.06], [4.57, 7.005, 10.534], [8.347, 2.473, 11.984], [7.376, 0.082, 12.763], [9.866, 8.069, 10.711], [9.304, 6.249, 5.262], [7.235, 2.443, 5.68], [7.643, 9.903, 6.081], [7.726, 0.898, 5.39], [8.758, 3.165, 9.379], [3.054, 3.741, 12.206], [0.268, 4.088, 5.345], [0.856, 7.983, 5.447], [8.238, 4.909, 22.942], [6.742, 8.42, 19.095], [1.694, 3.156, 22.566], [0.82, 3.071, 17.433], [8.236, 1.409, 22.938], [0.222, 10.157, 21.18], [9.608, 8.406, 21.467], [1.465, 4.904, 19.053], [4.084, 8.388, 19.328], [0.22, 3.158, 21.179], [1.777, 4.611, 13.382], [8.567, 6.22, 13.913], [6.789, 1.477, 19.025], [2.945, 10.164, 20.983], [1.544, 8.335, 18.991], [1.694, 10.157, 22.568], [1.694, 6.655, 22.562], [6.945, 6.656, 22.57], [3.995, 10.155, 17.328], [2.67, 3.174, 18.843], [4.36, 8.409, 21.464], [2.706, 10.115, 18.882], [2.988, 8.409, 22.934], [5.271, 8.542, 17.657], [7.857, 6.724, 18.885], [3.926, 4.896, 19.281], [6.941, 3.156, 22.566], [6.47, 10.179, 17.291], [7.671, 3.396, 18.937], [10.441, 4.912, 17.716], [0.546, 1.408, 22.994], [1.294, 10.171, 17.322], [2.989, 4.906, 22.932], [9.608, 1.407, 21.467], [5.253, 1.445, 17.556], [5.797, 8.41, 22.994], [5.47, 3.156, 21.176], [6.03, 1.896, 15.442], [9.37, 1.509, 19.137], [1.533, 1.344, 19.069], [2.349, 7.015, 15.49], [2.947, 6.658, 20.978], [3.023, 5.255, 14.861], [5.473, 6.658, 21.18], [4.356, 1.406, 21.466], [0.547, 4.91, 22.992], [3.218, 8.43, 14.349], [8.196, 10.157, 20.983], [6.944, 10.157, 22.566], [9.606, 4.907, 21.467], [8.239, 8.407, 22.94], [2.763, 6.546, 18.851], [0.548, 8.404, 22.993], [0.024, 8.387, 17.638], [7.86, 10.218, 18.836], [9.267, 6.654, 17.373], [3.746, 7.154, 17.052], [9.329, 10.145, 17.444], [4.08, 1.384, 19.326], [8.195, 6.657, 20.984], [0.223, 6.656, 21.172], [5.796, 4.907, 22.991], [6.779, 5.134, 19.15], [9.314, 4.875, 19.348], [4.359, 4.907, 21.462], [5.794, 1.406, 22.993], [2.942, 3.152, 20.979], [2.987, 1.408, 22.942], [1.272, 6.509, 17.202], [8.192, 3.16, 20.982], [9.307, 8.402, 19.321], [5.475, 10.158, 21.174], [0.103, 1.208, 15.633], [8.698, 3.654, 17.12], [7.068, 6.933, 14.972], [3.668, 2.773, 17.186], [4.132, 4.192, 16.046], [0.15, 1.241, 17.656], [7.236, 3.314, 15.732], [8.622, 2.619, 14.665], [0.603, 3.153, 13.953], [6.591, 4.975, 15.103], [8.392, 8.347, 15.065], [1.258, 10.192, 15.366], [6.251, 3.3, 17.426], [5.728, 7.834, 14.028], [9.978, 8.424, 12.322], [6.181, 0.617, 13.948], [6.611, 7.154, 16.799], [2.867, 5.388, 8.691], [9.62, 6.477, 10.684], [9.866, 7.604, 14.058]]}, "structure_after_r2SCAN": {"cell_angstrom": [10.5, 10.5, 28.0], "elements": "O O O Si O O Si Si O O O O O O Si O O Si Si O O O Si O O Si Si Si Si O O O Si Si O O O O O O O O O Si O Si O O O O O O Si Si Si O Si O Si O Si O O Si O Si Si O O O O O O O Hf O O O Hf O O O Hf O O O O Hf Hf Hf O Hf Hf Hf O Hf Hf O Hf O Hf Hf O O O Hf Hf O O O O O Hf O O O Hf O O O Hf Hf O Hf O Hf Hf O O O O O O O O O Hf O O O O O O O O O Ta O Li Ta Ta O O O O Li O O O Li O Li O Ta", "tags": "00101011101100111000011000001111010101111000110011001100011111110000110021212221121112122211212111211121221221111212221222212111111222112222121211111111111111111111", "positions_angstrom": [[1.993, 1.491, 8.6], [4.124, 2.274, 7.203], [1.421, 5.984, 11.86], [9.264, 4.665, 5.679], [0.982, 5.634, 9.199], [5.684, 2.677, 5.172], [4.628, 9.616, 9.185], [4.069, 3.38, 11.052], [8.589, 0.642, 10.347], [8.797, 4.752, 7.233], [6.07, 6.663, 10.724], [0.803, 8.232, 9.841], [2.145, 7.383, 7.663], [10.11, 0.345, 8.356], [6.492, 5.141, 10.467], [0.521, 6.301, 14.266], [3.484, 3.384, 9.509], [0.971, 0.713, 7.593], [4.201, 2.12, 5.597], [4.209, 0.537, 5.235], [8.827, 8.846, 5.688], [4.548, 1.862, 11.415], [8.726, 10.262, 9.001], [0.707, 1.694, 6.31], [6.186, 9.282, 5.668], [2.077, 8.446, 6.43], [9.853, 7.606, 5.998], [4.667, 9.713, 6.056], [4.645, 0.303, 11.213], [3.977, 7.775, 11.82], [7.895, 4.922, 11.198], [6.692, 4.731, 8.88], [0.854, 7.152, 8.628], [8.816, 3.64, 10.936], [7.365, 2.613, 7.302], [5.474, 4.131, 11.175], [4.688, 10.034, 7.645], [3.465, 10.247, 10.182], [0.361, 8.582, 15.293], [8.794, 8.787, 9.694], [4.545, 10.149, 12.724], [10.065, 7.369, 7.625], [2.804, 2.816, 5.024], [7.881, 3.848, 8.22], [5.811, 10.248, 10.161], [9.887, 2.105, 14.123], [1.689, 9.894, 7.035], [1.978, 3.761, 7.301], [10.381, 4.05, 11.172], [3.633, 5.785, 10.105], [3.549, 8.567, 5.755], [7.71, 10.076, 7.692], [4.235, 8.602, 13.147], [0.406, 5.523, 10.743], [2.926, 2.761, 8.17], [8.186, 3.61, 5.006], [1.425, 3.113, 5.916], [4.547, 8.03, 9.191], [8.375, 0.936, 11.957], [9.761, 0.99, 12.93], [4.489, 7.022, 10.47], [8.164, 2.555, 11.869], [7.219, 0.171, 12.657], [9.874, 8.12, 10.663], [9.304, 6.249, 5.262], [7.235, 2.443, 5.68], [7.643, 9.903, 6.081], [7.726, 0.898, 5.39], [8.804, 3.233, 9.368], [3.002, 3.723, 12.188], [0.268, 4.088, 5.345], [0.856, 7.983, 5.447], [7.952, 5.137, 22.711], [6.479, 8.639, 18.901], [1.407, 3.384, 22.335], [0.578, 3.276, 17.225], [7.949, 1.638, 22.707], [-0.064, 10.385, 20.95], [9.322, 8.634, 21.236], [1.195, 5.105, 18.858], [3.824, 8.624, 19.106], [-0.066, 3.386, 20.948], [1.717, 4.664, 13.313], [8.412, 6.318, 13.855], [6.52, 1.688, 18.788], [2.659, 10.392, 20.752], [1.291, 8.539, 18.797], [1.408, 10.385, 22.337], [1.408, 6.884, 22.331], [6.659, 6.885, 22.339], [3.754, 10.359, 17.098], [2.41, 3.38, 18.604], [4.074, 8.637, 21.234], [2.465, 10.324, 18.656], [2.702, 8.637, 22.703], [5.033, 8.745, 17.457], [7.599, 6.934, 18.644], [3.663, 5.106, 19.05], [6.655, 3.384, 22.336], [6.235, 10.368, 17.061], [7.397, 3.615, 18.711], [10.198, 5.114, 17.506], [0.259, 1.636, 22.763], [1.052, 10.359, 17.131], [2.702, 5.134, 22.702], [9.322, 1.635, 21.236], [5.004, 1.65, 17.321], [5.511, 8.639, 22.764], [5.184, 3.384, 20.946], [5.825, 2.052, 15.242], [9.093, 1.737, 18.92], [1.273, 1.547, 18.869], [2.161, 7.146, 15.332], [2.661, 6.887, 20.748], [2.908, 5.398, 14.763], [5.186, 6.887, 20.949], [4.069, 1.634, 21.236], [0.261, 5.138, 22.761], [3.007, 8.558, 14.184], [7.91, 10.386, 20.752], [6.657, 10.385, 22.336], [9.32, 5.136, 21.236], [7.952, 8.635, 22.709], [2.503, 6.746, 18.643], [0.261, 8.632, 22.762], [-0.208, 8.592, 17.443], [7.598, 10.428, 18.609], [9.033, 6.85, 17.121], [3.536, 7.338, 16.873], [9.092, 10.347, 17.25], [3.812, 1.602, 19.092], [7.909, 6.885, 20.753], [-0.064, 6.885, 20.942], [5.51, 5.135, 22.76], [6.514, 5.35, 18.931], [9.041, 5.098, 19.113], [4.073, 5.135, 21.232], [5.508, 1.635, 22.762], [2.655, 3.381, 20.749], [2.701, 1.637, 22.712], [1.048, 6.7, 17.022], [7.906, 3.389, 20.752], [9.038, 8.6, 19.09], [5.188, 10.386, 20.943], [-0.118, 1.35, 15.475], [8.446, 3.849, 16.901], [6.906, 7.084, 14.863], [3.422, 2.983, 16.956], [4.126, 4.462, 15.971], [-0.096, 1.442, 17.472], [7.022, 3.484, 15.506], [8.44, 2.792, 14.47], [0.465, 3.264, 13.847], [6.345, 5.139, 14.906], [8.219, 8.496, 14.896], [1.069, 10.365, 15.186], [5.99, 3.521, 17.183], [5.533, 7.957, 13.957], [9.927, 8.548, 12.242], [6.036, 0.715, 13.857], [6.406, 7.307, 16.68], [2.85, 5.404, 8.6], [9.634, 6.53, 10.669], [9.717, 7.704, 13.944]]}, "run_times": ["melt and quench of 2 cells with the learned potential PET-MAD, 64 runs (164 atoms): 1,994 to 6,087 s each on 4 vCPUs (AMD EPYC, Intel Xeon).", "r²SCAN relaxation, 128 runs (164 atoms): 133 to 857 s each on 16 vCPUs (AMD EPYC, Intel Xeon).", "HSE06 single point, 4 runs (164 atoms): 592 to 781 s each on 16 vCPUs (AMD EPYC, Intel Xeon)."]}